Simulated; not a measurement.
{"film": "amorphous InGaZnO₄ of low density (4.75 g/cm³)", "defect": "one added H", "series": "Added H atoms in amorphous InGaZnO₄ of low density (4.75 g/cm³), from site to site", "method": "Plane-wave PAW DFT in our DFT code, at the one k-point (¼, ¼, ¼) and at the film's own fixed lattice. r²SCAN found the structures, with the middle of a smooth cutoff at 330 eV in the searches and then at 540 eV. HSE06, DD-PBE0 and HISS are single points at those structures, at 510 eV. DD-PBE0 has 1/ε∞ = 0.337 of exact exchange, by the film's calculated ε∞, and HISS is a double range-separated hybrid. An even number of electrons was relaxed without spin, and then tested for a lower magnetic state in r²SCAN, but in the hybrids only at saddles with a narrow gap. \"HSE06, relaxed\" is no single point, but has each structure converged again in HSE06. At each charge DFT relaxed starting structures about the site, and for a full shell that stayed there a learned potential proposed more. The lowest form at the site was taken, which needn't be the lowest in the cell. Where hops were searched, it then settled, step by step, into any lower minimum that it reaches with its electrons kept, either over less than 0.2 eV or, if that minimum is no hop away, by a way no higher than its lowest hop. Values are for the settled form unless they say otherwise. H was searched throughout one sphere, of radius 3.5 Å about an O, so its forms lie at different places. At +1 it's a hydroxyl. At −1 it was searched as H⁻ on metal, and separately as a hydroxyl beside two electrons that metals trap within 4.2 Å of the H, and a level takes the lower of those in each method unless it says otherwise. That second search mostly began by drawing two metals together as the O between them made way. It had no learned potential, hops or settling, so how fast its form arises is unknown, and charge 0 wasn't started from it. A formation energy has the Fermi level at the conduction edge, counts O from ½O₂ and H from ½H₂ at rest, and has Kumagai and Oba's correction for a charge's images. A level (q/q′) is the Fermi level at which those charges tie. Levels are counted from the same method's conduction edge in the perfect cell, with its atoms at rest, so a negative one is in the gap and a positive one in the band. That edge is at Γ, from a 2×2×2 mesh. Electrons that spread over more than a quarter of the atoms are the band's, and give no value. Atoms' shares and charges, lengths and harmonic wavenumbers are r²SCAN's. A free energy adds the ideal gas and three modes for each atom that comes or goes, and no other change in the film's vibrations or edges. To see whether the glass itself had relaxed, each full shell's form was undone, with any missing O put back in the best of up to 25 holes. A form one hop away wasn't, and may include such a gain. It's the end of one of the lowest few hops, and others may end lower. In, Ga and Zn count as bonded to O within 2.65, 2.35 and 2.5 Å, and to H within 2.45, 2.2 and 2.25. A bond to O is broken or made if it passes that by 0.15 Å on both sides. Coordinates are in Å from the O, the vacant site, the H or the middle of two H.", "film's_making": "The film is modelled by 8 cubic, periodic and stoichiometric cells of 168 atoms, with no surface and no hydrogen of their own. A learned potential cooled each from a melt, at 10 K/ps from 1,900 to 700 K, in a swollen box that it then released, which left it less dense, with wider voids. r²SCAN relaxed the cells to zero pressure, though a cube keeps a shear stress of about 1 GPa, and aged them: it put a vacancy (neutral, and +2) or a proton at each O, or a hydride beside each metal atom, relaxed, undid that and relaxed again, and kept any form that was over 0.04 eV lower with no O–O or metal–metal bond. A wider search can still find lower ones. A sputtered or ALD film isn't made so, and its structure may differ.", "known_errors": "At 34 sites r²SCAN's search was repeated with twice the effort and another seed. Of their 60 forms, 49 kept their energy within 0.05 eV. Seven came out lower, by up to 0.4 eV (about 30% of r²SCAN's gap), and four higher, by up to 0.75. Forms in five compositions were relaxed again in cells eight times as large, in r²SCAN at the lower cutoff and with no new search. Some bare vacancies then gave their electrons to the band, and fell by 0.4 to 1.5 eV (30% of r²SCAN's gap or more), so the small cell can hold forms that a film wouldn't. They were all three neutral ones whose filled level lay within 0.3 eV of the conduction edge, three of 13 from there to 0.7, and seven of nine at +1 within 0.6, but none of 13 deeper forms. With electrons kept at the defect, 39 levels moved by 0.05 eV (root mean square; 4% of that gap), and 81 formation energies by 0.06, but 20 others, in which more than five atoms move over 0.5 Å, by 0.18 (15%). At the same structures, 16 r²SCAN levels differed in VASP by 0.04 eV, and 40 formation energies by 0.07 (root mean squares; 3 and 5% of the gap). From each method's conduction edge, 29 levels lay on average 0.57 eV higher in r²SCAN than in the RPA with G₀W₀'s edge, and 0.40 higher in HSE06 (19 and 14% of G₀W₀'s gap). DD-PBE0's and HISS's differed from the RPA's by 2 and 5% of it (root mean squares), though their gaps are 17% wider. Those tests were made before the hydroxyl was searched at −1. With about twice the starts its energy stayed within 0.05 eV at 17 of 24 sites, fell at six, by up to 0.3 eV (about 25% of r²SCAN's gap), and rose at one, by 0.4. A site then also starts from the whole cell's other minima, which lowered about one in eight, by a median of 0.3 eV and up to 1.2. Others may be missed by as much. In cells eight times as large, 20 forms with two electrons trapped beside one H were relaxed again too. Five of the nine whose filled level lay over r²SCAN's conduction edge or within 0.3 eV of it gave them to the band, but none of 11 deeper ones. With their electrons kept, their levels moved by 0.05 eV (root mean square; 3% of r²SCAN's gap). With the hydroxyl, 13 r²SCAN levels differed in VASP by 0.02 eV (2% of the gap), and 11 lay on average 0.57 eV over the RPA's, HSE06's 0.36 over, DD-PBE0's 0.04 under and HISS's 0.06 over (19, 12, 1 and 2% of G₀W₀'s gap). The correction for images puts its whole charge at the H, which by a model of two point charges lowers its level by about 0.02 eV.", "lab_check": "We found no measured thermodynamic level or formation energy of this defect in an amorphous film, so those and their trends with composition are unchecked. r²SCAN and HSE06 make H a shallow donor in crystalline ZnO, In₂O₃ and β-Ga₂O₃, as H or muonium is observed to be, while DD-PBE0 and HISS put its (+1/−1) level 0.3 eV under β-Ga₂O₃'s conduction edge. In dense amorphous InGaZnO₄ each method makes the lowest H⁺ stabler than the lowest H⁻ up to the conduction edge, in all eight cells, and in HSE06 no neutral atom was stable at any of 58 sites, as measured carriers and muons imply. A hydroxyl beside two trapped electrons, which was searched after that check, is stabler than the cell's lowest H⁺ at the edge in one of them in DD-PBE0 and HISS, and in none in r²SCAN or HSE06. With no bar set, H⁻'s filled level there (at the 50 or so sites where it stood out from the valence band) was on average 27% shallower in HSE06 than a measured state that grows with H but may be OH's, and 3 to 6% deeper in HISS and DD-PBE0. Five of hydrogen's harmonic wavenumbers in crystalline ZnO and In₂O₃ were 5.3% from measured ones in r²SCAN (root mean square, with the stretches' anharmonicity taken out), which just misses our bar of 5%. HSE06's gap of amorphous InGaZnO₄ is 21% under measured ones, and DD-PBE0's and HISS's are 8 to 9% over.", "cell": {"atoms": "In24 Ga24 Zn24 O96", "side_Å": 13.74, "film's_density_g/cm³": 4.75}, "site": "cell 7, site 148, an O that was chosen at random, apart from its cell's others", "cell's_gap_eV": {"r²SCAN": 1.6, "HSE06": 2.69, "DD-PBE0": 4.22, "HISS": 3.55, "HSE06, relaxed": 2.76}, "calculated_static_permittivity_in_the_correction": 8.0, "charges": [{"charge": "+1", "starting_structures": "51, of which 12 went to another place or bonding", "hydrogen_is": "a hydroxyl", "hydrogen": [{"nearest_O_Å": 0.964, "next_O_Å": 3.07, "between_those_O_Å": 3.08, "nearest_O's_metals": "Ga at 1.87 Å (4 O), In at 2.21 Å (6 O)", "Bader_charge_e": 0.6}], "from_the_chosen_site_Å": 3.17, "film's_change": {"furthest_move": "O by 1.02 Å", "move_over_0.5_Å": "3 O and 1 In", "bonds_broken": "1 In–O and 1 Zn–O"}, "atoms_within_3.5_Å_xyz": "H 0.00 0.00 0.00; O -0.15 -0.93 -0.22; Ga 1.05 -1.67 -1.45; In -1.71 -1.83 1.07; O -2.94 -0.21 0.86; O -1.21 -0.53 2.81; O 1.70 -0.88 2.50; O 2.72 -0.95 -1.33; Ga 0.41 0.18 3.25; O 0.15 -1.38 -3.06", "H's_wavenumbers_cm⁻¹": [3798, 953, 538], "formation_energy_eV": {"r²SCAN": -0.46, "HSE06": -0.38, "DD-PBE0": 0.2, "HISS": -0.11, "HSE06, relaxed": -0.35}, "of_which_the_images'_correction_in_r²SCAN_eV": 0.14, "to_add_for_a_free_energy_eV": {"for its H, against 0.05 bar of H₂": {"100 °C": 0.44}}}, {"charge": "0", "searched_without": "any start from the hydroxyl beside trapped electrons, which with one electron may be a form too, and the lowest", "starting_structures": "2, of which 1 gave electrons to the conduction band", "hydrogen_is": "H on metal", "hydrogen": [{"nearest_O_Å": 2.546, "its_metals": "In at 1.85 Å (4 O)", "Bader_charge_e": -0.12}], "from_the_chosen_site_Å": 4.78, "film's_change": {"furthest_move": "O by 0.30 Å"}, "formation_energy_eV": {"r²SCAN": 2.01, "HSE06": 2.32, "DD-PBE0": 2.43, "HISS": 2.49}}, {"charge": "−1", "searched_as": "H⁻ on metal", "starting_structures": "45, of which 19 went to another place or bonding and 1 gave electrons to the conduction band", "hydrogen_is": "H on metal", "hydrogen": [{"nearest_O_Å": 2.774, "its_metals": "In at 1.75 Å (4 O)", "Bader_charge_e": -0.38}], "from_the_chosen_site_Å": 4.83, "film's_change": {"furthest_move": "Zn by 0.91 Å", "move_over_0.5_Å": "1 Zn and 1 O", "bonds_broken": "1 Zn–O", "bonds_made": "2 Zn–O"}, "atoms_within_3.5_Å_xyz": "H 0.00 0.00 0.00; In 1.42 -0.83 -0.59; O 2.15 -0.93 1.49; Ga 1.56 0.56 2.30; O 1.09 -0.33 -2.60; O 1.66 2.18 1.28; O 0.09 0.37 3.34; O 1.27 2.64 -1.82", "H's_wavenumbers_cm⁻¹": [1660, 632, 382], "highest_filled_Kohn–Sham_level_with_over_8%_on_H,_where_near_or_over_the_valence_edge_eV": {"r²SCAN": -1.04, "HSE06": -1.93, "DD-PBE0": -3.37, "HISS": -2.66, "HSE06, relaxed": -1.95}, "formation_energy_eV": {"r²SCAN": 0.8, "HSE06": 0.69, "DD-PBE0": 0.14, "HISS": 0.52, "HSE06, relaxed": 0.66}, "of_which_the_images'_correction_in_r²SCAN_eV": 0.18, "a_lower_form_one_hop_away": {"hop": "H moves among the metals", "barrier_in_r²SCAN_eV": 0.35, "formation_energy_eV": {"r²SCAN": 0.51, "HSE06": 0.31, "DD-PBE0": -0.27, "HISS": 0.05, "HSE06, relaxed": 0.27}}, "to_add_for_a_free_energy_eV": {"for its H, against 0.05 bar of H₂": {"100 °C": 0.27}}}, {"charge": "−1", "searched_as": "a hydroxyl beside two trapped electrons", "starting_structures": "93, of which 23 went to another place or bonding, 35 gave electrons to the conduction band and 4 trapped their charge elsewhere in the film", "hydrogen_is": "a hydroxyl", "hydrogen": [{"nearest_O_Å": 1.006, "next_O_Å": 1.58, "between_those_O_Å": 2.56, "nearest_O's_metals": "Ga at 1.82 Å (4 O), In at 2.24 Å (6 O)", "Bader_charge_e": 0.62}], "trapped_electrons": {"of_the_highest_filled_level": "In with 3 O has 51% (and gains 1.07 e)"}, "from_the_chosen_site_Å": 2.73, "film's_change": {"furthest_move": "In by 1.68 Å", "move_over_0.5_Å": "1 In and 2 O", "bonds_broken": "3 In–O and 1 Ga–O"}, "atoms_within_3.5_Å_xyz": "H 0.00 0.00 0.00; O 0.54 -0.51 0.68; O -0.44 0.79 -1.29; Ga -0.34 -0.62 2.28; In -0.04 -1.38 -2.07; In 0.80 2.45 -0.40; O -0.41 2.30 1.33; In 2.73 -0.19 0.35; O -2.11 -0.06 2.02; Ga -2.14 1.71 1.30; O 2.51 1.47 -0.91; Ga -2.15 1.10 -1.87; O 2.30 -1.50 -1.34; Zn 1.10 2.00 2.58; O -2.80 2.03 -0.43; O 2.63 0.97 2.08", "H's_wavenumbers_cm⁻¹": [2837, 1202, 1036], "trapped_electrons'_Kohn–Sham_level_eV": {"r²SCAN": -0.08, "HSE06": -0.52, "DD-PBE0": -1.71, "HISS": -0.87, "HSE06, relaxed": -0.75}, "formation_energy_eV": {"r²SCAN": 0.63, "HSE06": 0.44, "DD-PBE0": 0.0, "HISS": 0.41, "HSE06, relaxed": 0.38}, "of_which_the_images'_correction_in_r²SCAN_eV": 0.18, "to_add_for_a_free_energy_eV": {"for its H, against 0.05 bar of H₂": {"100 °C": 0.43}}, "relaxed_at_+1,_in_r²SCAN_at_the_lower_cutoff": {"over_the_form_given_at_+1_eV": 0.55, "film's_furthest_atom_from_its_first_place_Å": 0.28}}], "level_(+1/−1)_from_the_conduction_edge_eV": {"r²SCAN": 0.54, "HSE06": 0.41, "DD-PBE0": -0.1, "HISS": 0.26, "HSE06, relaxed": 0.36}, "that_level_with_each_form_at_−1_eV": {"searched as H⁻ on metal": {"r²SCAN": 0.63, "HSE06": 0.54, "DD-PBE0": -0.03, "HISS": 0.32, "HSE06, relaxed": 0.5}, "searched as a hydroxyl beside two trapped electrons": {"r²SCAN": 0.54, "HSE06": 0.41, "DD-PBE0": -0.1, "HISS": 0.26, "HSE06, relaxed": 0.36}}, "that_level_with_the_lower_forms_one_hop_away_eV": {"r²SCAN": 0.48, "HSE06": 0.34, "DD-PBE0": -0.24, "HISS": 0.08, "HSE06, relaxed": 0.31}, "stable_charge_at_the_conduction_edge,_before_any_hop": {"r²SCAN": "+1", "HSE06": "+1", "DD-PBE0": "−1", "HISS": "+1", "HSE06, relaxed": "+1"}, "those_methods_agree_on_it": false, "repeats": [{"method": "Exact exchange with RPA correlation in our DFT code, on r²SCAN's orbitals, with a screening cutoff of 200 eV and at the same k-point and structures. The program warns of so coarse a mesh, but in one InGaZnO₄ cell a 2×2×2 one moved a level and two barriers by under 0.01 eV (about 1% of a barrier). The gap and the edge are G₀W₀'s, on r²SCAN, with a 2×2×2 mesh and a screening cutoff of 100 eV, and the images' correction is r²SCAN's.", "cell's_gap_eV": 3.32, "level_(+1/−1)_with_the_first_form_at_−1,_from_the_conduction_edge_eV": -0.03}], "notes": ["At charge 0, in relaxed HSE06, the electrons lie in the conduction band, so there is no value.", "At charge 0, the program warns of gap_may_close in relaxed HSE06.", "At charge 0, relaxing in HSE06 led to another structure, with a move of 2.4 Å, so that has no value.", "In the first form at −1, it settled outside the places or the bonding that were searched, and the values are for where it went.", "In the second form at −1, in r²SCAN, the highest filled level lies over the conduction edge or within 0.3 eV of it, so in a larger cell the band may take its electrons."], "note_on_the_runs": "A run of rough relaxations has up to four, with the time of all and the steps of the longest.", "run_times": ["rough r²SCAN relaxations of a search, in our DFT code, 30 runs (168 to 169 atoms): 69 to 660 s each on 8 vCPUs (AMD EPYC).", "relaxations with a learned potential, and not DFT, 2 runs (169 atoms): 8 to 9 s each on one shared H100.", "r²SCAN relaxation and single point, in our DFT code, 5 runs (168 to 169 atoms): 274 to 766 s each on 8 vCPUs (AMD EPYC, Intel Xeon).", "single points in HSE06, DD-PBE0, HISS, with the search for lower states, in our DFT code, 4 runs (168 to 169 atoms): 43 to 166 s each on one H200.", "HSE06 relaxation and single point, in our DFT code, 3 runs (168 to 169 atoms): 26 to 90 s each on one H200.", "r²SCAN force constants by finite differences, in our DFT code, 3 runs (169 atoms): 305 to 947 s each on 8 vCPUs (AMD EPYC, Intel Xeon).", "HSE06 relaxation and single point, in our DFT code, 2 runs (169 atoms): 28 to 37 s each on one H100.", "the molecule H₂ in each method, in our DFT code (2 atoms): 55 s on one H200.", "rough r²SCAN relaxations of a search, in our DFT code, 26 runs (168 to 169 atoms): 116 to 5,016 s each on 4 vCPUs (AMD EPYC, Intel Xeon).", "single points in HSE06, DD-PBE0, HISS, with the search for lower states, in our DFT code (169 atoms): 44 s on one H100.", "single point with r²SCAN, then GW, in our DFT code (168 atoms): 41 s on one H200.", "single point with r²SCAN, then the RPA, in our DFT code, 2 runs (169 atoms): 123 to 129 s each on one H200.", "rough r²SCAN relaxations of a search, in our DFT code (168 atoms): 10 s on one H200.", "r²SCAN relaxation and single point, in our DFT code (168 atoms): 15 s on one H100.", "single points in r²SCAN, HSE06, DD-PBE0, HISS, with the search for lower states, in our DFT code (168 atoms): 132 s on one H200.", "single points in HSE06, with the search for lower states, in our DFT code (168 atoms): 40 s on one H200."]}